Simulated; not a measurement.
{"formula": "Sn6As2Te3Se", "space_group": "C2/m", "property": "band gap", "method": {"name": "HSE06, without phonons or spin–orbit coupling, but for the values that name the coupling", "program": "dft", "known_error": "In our tests HSE06 closed several narrow gaps, of up to 0.3 eV, and an optical one of 0.75 eV. A zero can also be false where the real crystal has a lower symmetry."}, "notes": ["The calculation keeps the crystal's symmetry, so it could miss a gap that needs orbitals or charges to order, or atoms to pair."], "values": {"band_gap_eV": 0.0, "band_gap_with_spin_orbit_eV": 0.0}, "structure": {"cell": {"a": 18.783, "b": 4.262, "c": 8.569, "beta": 104.05}, "sites": [["Sn", "4i", 0.1662, 0, 0.6018], ["Sn", "4i", 0.1737, 0, 0.0662], ["Sn", "4i", 0.4918, 0, 0.2559], ["As", "4i", 0.3333, 0, 0.1655], ["Te", "2a", 0, 0, 0], ["Te", "4i", 0.3338, 0, 0.6655], ["Se", "2c", 0, 0, 0.5]], "relaxed_in": "r²SCAN+rVV10", "starting_structure": "a calculated one from the Alexandria database"}, "ground_state": {"method": "r²SCAN+rVV10", "program": "dft", "energy_above_hull_meV_per_atom": 41, "band_gap_eV": 0.0, "band_gap_with_spin_orbit_eV": 0.0, "magnetic_order": "none"}, "notes_on_the_results": {"notes": ["When HSE06 is made self-consistent with spin–orbit coupling, there is still no gap."]}, "run_times": {"this_property": ["HSE06 single point with band energies (12 atoms, 80 k-points, bands at 13 k-points): 59 s on 32 vCPUs (Intel Xeon).", "r²SCAN+SOC single point with band energies (12 atoms, 96 k-points, with a search for the band edges over many further k-points): 40 s on 16 vCPUs (Intel Xeon).", "HSE06+SOC single point with band energies (12 atoms, 80 k-points, bands at 4 k-points): 16 min on 16 vCPUs (Intel Xeon).", "r²SCAN single point (12 atoms, 36 k-points): 14 s on 4 vCPUs (Intel Xeon).", "r²SCAN single point (12 atoms, 288 k-points): 23 s on 16 vCPUs (Intel Xeon).", "r²SCAN single point with band energies (12 atoms, 135 k-points, bands at 204 k-points): 23 s on 16 vCPUs (Intel Xeon).", "Together these used 5.3 vCPU-hours."]}}